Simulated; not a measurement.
{"formula": "C10H14B2Cl4CuN2O4", "space_group": "P-1", "property": "relaxed structure and formation energy", "method": {"name": "r²SCAN+rVV10", "program": "dft", "known_error": "On molecular and organic crystals with hydrogen in our tests, none with a Hubbard U, it put 14 formation energies 0.1 eV per atom below their measured enthalpies, and made volumes 5% too small, on average. Its competing phases and elements may have used any of our builds. Put on one zero, their energies agreed within 0.13 meV per atom in nine of ten, but about one magnetic run in fifty ended in another state."}, "notes": ["The hull is built from a list of measured and predicted phases of these elements, in the same method. Most of those were relaxed by a learned potential and then loosely by DFT, which in a few left the potential's cell as it was.", "In our tests the cohesive energies of 22 transition metals missed by 0.4 eV per atom on average, and a compound carries its elements' errors in proportion.", "The formation energy leaves out zero-point energy, which matters with so much hydrogen, and in our tests those of compounds rich in N–H bonds lay 0.06 to 0.19 eV per atom below their measured enthalpies.", "The cohesive energy is relative to free atoms, and not to free molecules.", "An organic compound can lie far above the hull and still keep, since its bonds change only over high barriers.", "The groups are judged by their atoms' distances, and leave out bonds to metals.", "A label such as N1 counts that element's sites, in the structure's order.", "Our list of phases has no other structure of this formula, so none was compared.", "r²SCAN binds monovalent Cu in halides too weakly against divalent Cu and the metal, by 0.3 to 0.5 eV for each Cu atom in our tests against measurement. So it makes the real CuCl, CuBr and CuI unstable, and halides with less Cu too stable.", "Without a U, the gap in r²SCAN+rVV10 of a compound with moments on an open d shell can be several times too narrow.", "r²SCAN+rVV10 can choose the wrong magnetic order, or give one to a crystal that really has none."], "caution": "Some of these results are doubtful; see the notes after them.", "values": {"formation_energy_eV_per_atom": -0.584, "energy_above_hull_meV_per_atom": 187, "cohesive_energy_eV_per_atom": 4.71, "band_gap_eV": 1.34, "gap_is_direct": false, "least_direct_gap_eV": 1.38, "density_g_per_cm3": 1.93, "volume_Å3_per_atom": 10.55, "magnetic_order": "ferromagnetic", "kind_of_order_is_decided_in_this_method": false, "net_moment_μB_per_formula_unit": 1.0, "covalent_groups_of_non_metals_per_formula_unit": {"C5H7BNO2": 2}, "dimensions_of_bonding": 0, "is_polar": false, "nearest_neighbours_Å": {"H–O": 0.98, "N–H": 1.03, "H–C": 1.08, "B–O": 1.35, "C–C": 1.38, "H–Cl": 2.14, "Cu–Cl": 2.24}, "neighbours": {"N1 and N2": "1 H at 1.03 Å and 2 C at 1.34 Å (C–N–C 123°)", "H1 and H8": "1 N at 1.03 Å, facing 1 Cl at 2.30 to 2.37 Å (N–H···Cl 134 to 143°)", "H2, H3, H4, H6, H9, H10, H11 and H13": "1 C at 1.08 Å", "H5 and H12": "1 O at 0.98 Å, facing 1 O at 1.77 Å (O–H···O 177 to 179°)", "H7 and H14": "1 O at 0.98 Å, facing 1 Cl at 2.14 to 2.19 Å (O–H···Cl 161 to 162°)", "Cu": "5 Cl (4 at 2.24 to 2.35 and 1 at 2.69 Å) [CuCl₅ square pyramid]", "B1 and B2": "2 O at 1.35 to 1.37 Å (120 to 121° apart) and 1 C at 1.58 to 1.59 Å", "C1, C6, C7 and C9": "1 H at 1.08 Å and 2 C at 1.38 to 1.40 Å (C–C–C 120 to 121°)", "C2, C4, C5 and C10": "1 H at 1.08 Å, 1 N at 1.34 Å and 1 C at 1.38 Å (N–C–C 119 to 120°)", "C3 and C8": "2 C at 1.40 Å (118° apart) and 1 B at 1.58 to 1.59 Å", "O1, O2, O3 and O4": "1 H at 0.98 Å and 1 B at 1.35 to 1.37 Å", "Cl1 and Cl3": "1 H at 2.14 to 2.19 Å (bonded to another atom) and 1 Cu at 2.33 to 2.35 Å", "Cl2": "2 Cu at 2.27 and 2.69 Å (89° apart)", "Cl4": "1 Cu at 2.24 Å"}, "shortest_distances_of_other_pairs_Å": {"Cu–Cu": 3.48}, "lowest_mixture_of_other_formulas": [{"formula": "NH4Cl", "space_group": "P-43m", "share_of_atoms": 0.324, "formation_energy_eV_per_atom": -0.706, "structure_is_from": "the Materials Project"}, {"formula": "C", "share_of_atoms": 0.248}, {"formula": "CH4", "space_group": "I-43m", "share_of_atoms": 0.113, "formation_energy_eV_per_atom": -0.258, "structure_is_from": "the Materials Project"}, {"formula": "B2O3", "space_group": "Cmc2_1", "share_of_atoms": 0.09, "formation_energy_eV_per_atom": -2.582, "structure_is_from": "the Materials Project"}, {"formula": "(H3O)Cl", "space_group": "R3m", "share_of_atoms": 0.09, "formation_energy_eV_per_atom": -0.969, "structure_is_from": "the Materials Project"}, {"formula": "HBO2", "space_group": "P2_1/c", "share_of_atoms": 0.072, "formation_energy_eV_per_atom": -2.038, "structure_is_from": "the Materials Project"}, {"formula": "Cu3Cl4", "space_group": "I-42m", "share_of_atoms": 0.063, "formation_energy_eV_per_atom": -0.725, "structure_is_from": "OQMD"}], "energy_above_that_mixture_meV_per_atom": 187}, "structure": {"cell": {"a": 9.07, "b": 9.319, "c": 10.762, "alpha": 78.06, "beta": 65, "gamma": 71.87}, "sites": [["N", "2i", 0.0557, 0.0872, 0.3243], ["N", "2i", 0.309, 0.3525, 0.0941], ["H", "2i", 0.0049, 0.0453, 0.2743], ["H", "2i", 0.0425, 0.6282, 0.491], ["H", "2i", 0.0919, 0.5235, 0.1607], ["H", "2i", 0.162, 0.7429, 0.6061], ["H", "2i", 0.2166, 0.4168, 0.6581], ["H", "2i", 0.2103, 0.6387, 0.2768], ["H", "2i", 0.2303, 0.5658, 0.8045], ["H", "2i", 0.2562, 0.3071, 0.048], ["H", "2i", 0.2777, 0.9223, 0.2535], ["H", "2i", 0.3299, 0.7121, 0.8701], ["H", "2i", 0.4154, 0.0186, 0.364], ["H", "2i", 0.4664, 0.6746, 0.4337], ["H", "2i", 0.4707, 0.8154, 0.973], ["H", "2i", 0.518, 0.175, 0.4212], ["Cu", "2i", 0.1335, 0.1156, 0.8977], ["B", "2i", 0.2723, 0.2739, 0.5241], ["B", "2i", 0.4756, 0.4629, 0.7049], ["C", "2i", 0.032, 0.2706, 0.4564], ["C", "2i", 0.0366, 0.7895, 0.607], ["C", "2i", 0.1962, 0.2035, 0.4497], ["C", "2i", 0.2139, 0.0194, 0.3134], ["C", "2i", 0.2166, 0.4767, 0.1614], ["C", "2i", 0.2869, 0.0758, 0.3756], ["C", "2i", 0.2853, 0.5378, 0.224], ["C", "2i", 0.4501, 0.4721, 0.2158], ["C", "2i", 0.4583, 0.6553, 0.8584], ["C", "2i", 0.4678, 0.2852, 0.0824], ["O", "2i", 0.1629, 0.3734, 0.6177], ["O", "2i", 0.3082, 0.5056, 0.7272], ["O", "2i", 0.4135, 0.6321, 0.3921], ["O", "2i", 0.4418, 0.2484, 0.4885], ["Cl", "2i", 0.0028, 0.3063, 0.0473], ["Cl", "2i", 0.1203, 0.8841, 0.0945], ["Cl", "2i", 0.2595, 0.9739, 0.706], ["Cl", "2i", 0.3852, 0.131, 0.876]], "relaxed_in": "r²SCAN+rVV10", "before_relaxation": {"source": "a measured one from the Crystallography Open Database", "space_group": "P-1", "cell": {"a": 9.073, "b": 9.523, "c": 10.835, "alpha": 79.53, "beta": 65.87, "gamma": 71.62}, "sites": [["N", "2i", 0.0553, 0.0895, 0.3224], ["N", "2i", 0.311, 0.3503, 0.0918], ["H", "2i", 0.021, 0.061, 0.276], ["H", "2i", 0.0345, 0.646, 0.4913], ["H", "2i", 0.1089, 0.522, 0.1576], ["H", "2i", 0.1494, 0.7449, 0.5998], ["H", "2i", 0.2156, 0.3952, 0.6558], ["H", "2i", 0.2242, 0.6269, 0.2627], ["H", "2i", 0.2547, 0.5542, 0.7988], ["H", "2i", 0.261, 0.331, 0.059], ["H", "2i", 0.2773, 0.9405, 0.2574], ["H", "2i", 0.3469, 0.7044, 0.8641], ["H", "2i", 0.4003, 0.0341, 0.3632], ["H", "2i", 0.4675, 0.6765, 0.4096], ["H", "2i", 0.4717, 0.8076, 0.9614], ["H", "2i", 0.493, 0.1795, 0.4363], ["Cu", "2i", 0.1327, 0.114, 0.8981], ["B", "2i", 0.2721, 0.2734, 0.5239], ["B", "2i", 0.4742, 0.4615, 0.7092], ["C", "2i", 0.0309, 0.269, 0.4579], ["C", "2i", 0.0372, 0.7895, 0.606], ["C", "2i", 0.196, 0.2043, 0.4489], ["C", "2i", 0.2145, 0.0248, 0.3097], ["C", "2i", 0.2192, 0.4763, 0.1554], ["C", "2i", 0.2874, 0.0803, 0.3722], ["C", "2i", 0.2877, 0.538, 0.2173], ["C", "2i", 0.4507, 0.4701, 0.2136], ["C", "2i", 0.4593, 0.6583, 0.8568], ["C", "2i", 0.4681, 0.2815, 0.0842], ["O", "2i", 0.1634, 0.3702, 0.6186], ["O", "2i", 0.3085, 0.5036, 0.7304], ["O", "2i", 0.4153, 0.6347, 0.3857], ["O", "2i", 0.4404, 0.2469, 0.491], ["Cl", "2i", 0.0027, 0.3038, 0.0481], ["Cl", "2i", 0.1212, 0.8874, 0.0918], ["Cl", "2i", 0.2573, 0.9748, 0.7059], ["Cl", "2i", 0.3833, 0.1285, 0.8771]]}}, "measured": ["Measured at 100 K: a = 9.073 Å, b = 9.523 Å, c = 10.835 Å, α = 79.53°, β = 65.87° and γ = 71.62° (Yahsi et al., Crystal Growth & Design, 2015; COD 4512921). The relaxed volume is 3.6% smaller. In the measured cell, the relaxed fractional coordinates put every atom but H within 0.07 Å of its measured place, and every H within 0.30 Å. A measured place of H is often rough, above all where it was found with X-rays, which hardly see H and put it too near the atom that it is bonded to."], "notes_on_the_results": {"notes": ["DFT reaches this structure both by itself and after a learned potential has taken the relaxation's first steps. No distortion of lower symmetry was looked for, except any that an order of spins or orbitals brings, so the crystal may be unstable against one.", "The lowest orders that were compared lie within 1 meV per magnetic atom of each other, so in this method the crystal would order only below about 10 K, if at all, unless other pairs of spins couple more strongly.", "Through its 5 Cl, Cu shares an edge with 1 Cu. That count leaves out N, B, C and O.", "The strongest bonds, judged by their lengths, form separate C₅H₇BO₂N and Cu₂Cl₈ groups, and the shortest contact between those is H–O at 1.77 Å. That joins two of one kind of part, and not parts of different kinds. Between atoms other than H it is O–O at 2.75 Å.", "The formation energy is relative to N₂ molecules, H₂ molecules, fcc Cu, α-rhombohedral B, graphite, O₂ molecules and Cl₂ molecules.", "The magnetic order is undecided, since the lowest states are too close to rank with confidence.", "The band gap runs from the top of the valence bands at the zone-boundary point k = (0.5, 0.5, 0) in the majority spin to the bottom of the conduction bands at the zone-boundary point k = (0, 0.5, 0.5) in the other. The least direct gap within one spin lies at a point near k = (0, 0.08, 0.5). Here k is in the reciprocal axes of the conventional cell."]}, "run_times": {"relaxation_and_ground_state": ["The learned potential PET-MAD, first guess at the structure, which DFT may not use (74 atoms): 60 s on 4 vCPUs (AMD EPYC).", "r²SCAN+rVV10 single point, 25 runs: from 9 s (74 atoms, 12 k-points, light settings) to 43 s (148 atoms, 6 k-points, spin-polarised, light settings) on 16 vCPUs, summing to 11 min.", "r²SCAN+rVV10 relaxation, 5 runs (74 atoms, spin-polarised): from 32 s (18 k-points, 2 steps) to 91 s (48 k-points, 2 steps) on 16 vCPUs, summing to 5.5 min.", "r²SCAN+rVV10 single point with band energies, 2 runs (74 atoms, 48 k-points, spin-polarised): 57 s (bands at 70 k-points) and 1.8 min (bands at 36 k-points) on 16 vCPUs.", "Together these used 5.1 vCPU-hours."]}}